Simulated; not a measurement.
{"formula": "GaPaV2O8", "space_group": "Cmmm", "property": "effective masses", "method": {"name": "r²SCAN without spin–orbit coupling or phonons, as the bare bands' conductivity masses, averaged over each edge's carriers at 300 K", "program": "The DFT code and BoltzTraP2 26.3.1"}, "notes": ["A carrier's mass is the harmonic mean over directions.", "The distance to the next band is the least at one k-point, among the states within 0.1 eV of the edge.", "The moments are held in their order, which a real crystal may have lost at 300 K. Another order, even of nearly the same energy, can halve or double a heavy mass.", "Values are capped at 50 mₑ. A heavier mass is only rough, and the interpolation's noise can make it far too light.", "In reality an actinide's 5f bands are much changed by spin–orbit coupling and by correlation, which are left out, so the figures for any edge that is made of them are only a rough guide.", "The remaining notes are on the crystal's structure and ground state.", "Few compounds of Pa have been made, so a missing competing phase is likelier than usual.", "r²SCAN can choose the wrong magnetic order, or give one to a crystal that really has none."], "caution": "Some of these results are doubtful; see the notes after them.", "values": {"electron_mass_mₑ": 15, "electron_masses_by_direction_mₑ": {"along a": 8.2, "along b": 14, "along c": "over 50"}, "electron_density_of_states_mass_mₑ": 12, "effective_density_of_conduction_states_at_300_K_per_cm3": 9.8e+20, "distance_to_the_next_conduction_band_of_its_spin_eV": 0.14, "hole_mass_mₑ": 9.8, "hole_masses_by_direction_mₑ": {"along c": 3.4, "along a": "over 50", "along b": "over 50"}, "hole_density_of_states_mass_mₑ": 19, "effective_density_of_valence_states_at_300_K_per_cm3": 2e+21, "distance_to_the_next_valence_band_of_its_spin_eV": 0.13}, "structure": {"cell": {"a": 6.424, "b": 6.58, "c": 6.342}, "sites": [["Ga", "2a", 0, 0, 0], ["Pa", "2d", 0, 0, 0.5], ["V", "4l", 0, 0.5, 0.2233], ["O", "4i", 0, 0.3054, 0], ["O", "4j", 0, 0.3168, 0.5], ["O", "8o", 0.2113, 0, 0.2262]], "relaxed_in": "r²SCAN", "starting_structure": "a calculated one from the Alexandria database"}, "ground_state": {"method": "r²SCAN", "program": "dft", "energy_above_hull_meV_per_atom": 105, "magnetic_order": "antiferromagnetic"}, "notes_on_the_results": {"notes": ["Electrons: 8.18 mₑ along a, 13.5 along b and 180 along c, with a harmonic mean of 14.9. Their density-of-states mass, with all bands and valleys, is 11.5 mₑ. At the edge's own wavevector, the next band of its spin lies 0.18 eV higher. Among the states within 0.1 eV of the edge, that vertical distance falls to about 0.14 eV.", "Holes: 3.38 mₑ along c, 140 along a and 260 along b, with a harmonic mean of 9.76. Their density-of-states mass, with all bands and valleys, is 18.5 mₑ. At the edge's own wavevector, the next band of its spin lies 0.26 eV lower. Among the states within 0.1 eV of the edge, that vertical distance falls to about 0.13 eV.", "The gap of these bands, 0.85 eV, is well under HSE06's, 2.99, but HSE06 can overstate the gaps of such compounds, so either may be the nearer.", "The magnetic cell is twice as large as the crystal's primitive cell. That folds the bands, so the next band can be the same one, brought from another wavevector.", "The remaining notes are on the crystal's structure and ground state.", "Without a U, the gap in r²SCAN of a compound with moments on an open d shell can be several times too narrow."], "on_the_method": {"known_error": "We have no test on magnets or on bands as narrow as its electrons' and holes', whose masses depend strongly on the functional, and whose real carriers often hop as small polarons."}}, "run_times": {"this_property": ["r²SCAN single point with band energies, 5 runs (24 atoms, 128 k-points, spin-polarised): from 19 s (bands at 1 k-point) to 2.2 min (bands at 320 k-points) on 16 vCPUs, summing to 5.3 min.", "BoltzTraP2, band interpolation and Boltzmann transport (24 atoms, 12 bands, 247 irreducible k-points): 5 s on 4 vCPUs (AMD EPYC).", "Together these used 85 vCPU-minutes."]}}